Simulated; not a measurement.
{"formula": "PdPt6Cu", "space_group": "P4/mmm", "property": "optical response and colour of a metal", "method": {"name": "r²SCAN", "program": "dft", "known_error": "In our tests on 21 metals, its reflectance near 633 nm missed the measured one by 4 percentage points in the median, but by 19 to 28 in copper, TiN and AuAl₂, and in an earlier test by 38 in VN."}, "notes": ["The spectrum is that of independent particles, without local fields or spin–orbit coupling. The free electrons' damping isn't calculated, but taken as 0.1 eV. The transitions between bands are smeared by 0.1 eV, and their lifetimes, which would smooth peaks and dips, are left out.", "A reflectance is a flat surface's at normal incidence, and the colour is that of its mirror reflection in daylight. They and ε are means over polarisations. The film is free-standing and has that mean ε, and the sunlight is AM1.5G. The sphere is far smaller than the wavelength, and a value for a range is a mean over photon energy.", "The lowest plasmon is taken as the first energy at which ε₁ rises through zero with an ε₂ under 2, or under 5 if that zero is sharp."], "structure": {"cell": {"a": 3.893, "c": 7.804}, "sites": [["Pd", "1a", 0, 0, 0], ["Pt", "1c", 0.5, 0.5, 0], ["Pt", "1d", 0.5, 0.5, 0.5], ["Pt", "4i", 0, 0.5, 0.2573], ["Cu", "1b", 0, 0, 0.5]], "relaxed_in": "r²SCAN", "starting_structure": "a calculated one from the Alexandria database"}, "values": {"unscreened_plasma_energy_of_free_electrons_eV": 5.94, "least_unscreened_plasma_energy_over_polarisations_eV": 5.42, "polarisation_of_plasmon_and_onset": "across c", "lowest_plasmon_eV": null, "interband_onset_eV": null, "reflectance_percent": {"450 nm": 69, "550 nm": 75, "633 nm": 77, "650 nm": 77}, "permittivity_at_633_nm": {"ε1": -22, "ε2": 23}, "interband_ε2": {"0.5 eV": 199, "0.75 eV": 98, "1 eV": 53, "1.25 eV": 38, "1.5 eV": 30, "2 eV": 21, "3 eV": 10, "5 eV": 4.6}, "plasmonic_quality_−ε1/ε2_at_633_nm": 0.99, "colour_CIELAB": {"L*": 89, "a*": 0, "b*": 4, "C*": 4}, "sunlight_absorbed_by_an_opaque_piece_percent": 21, "daylight_through_a_10_nm_film_percent": 19, "width_of_hyperbolic_range_eV": 0.0, "absorption_of_a_small_sphere_in_water_um2_per_um3": {"400 to 700 nm": 12, "700 to 1350 nm": 2.1}, "mean_interband_ε2_from_800_to_2500_nm": 73}, "ground_state": {"method": "r²SCAN", "program": "dft", "energy_above_hull_meV_per_atom": 0, "magnetic_order": "none"}, "notes_on_the_results": {"notes": ["The free electrons' plasma energy is 5.94 eV (6.2 across c and 5.4 along c). The plasmon is given for light polarised across c, where the crystal conducts best. That polarisation's ε₁ first rises through zero at 6.18 eV, but with an ε₂ of 3.3 that is too damped to count as a plasmon. With such a loss a zero counts only if its width is under a fifth of its energy, and this one's width is 2.46 eV. That polarisation has no plasmon up to 24 eV.", "Up to 8 eV, the mean ε₂ of the transitions between bands has a local peak of 4.6 at 6.9 eV. For light polarised across c, the ε₂ of the transitions between bands is already over 1 at 0.3 eV, the lowest energy that is looked at, so no onset is given.", "The absorption of a small sphere of it in water has no strong, clear peak between 0.5 and 5 eV, but rises to 116 μm² per μm³ by 5 eV. The sphere's plasmon needs ε₁ near −3.5 and a small ε₂."]}, "run_times": {"this_property": ["r²SCAN single point with independent-particle optics (8 atoms, 486 k-points, 147 bands, k·p interpolation between the k-points): 1.9 min on 4 vCPUs (AMD EPYC)."]}}